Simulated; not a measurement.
{"formula": "NaCuSc2Se4", "space_group": "Cmcm", "property": "effective masses", "method": {"name": "r²SCAN without spin–orbit coupling or phonons, as the bare bands' conductivity masses, averaged over each edge's carriers at 300 K", "program": "The DFT code and BoltzTraP2 26.3.1"}, "notes": ["A carrier's mass is the harmonic mean over directions.", "The distance to the next band is the least at one k-point, among the states within 0.1 eV of the edge.", "Coordinates of k are in the reciprocal axes of the conventional cell.", "The remaining notes are on the crystal's structure and ground state.", "r²SCAN puts Cu's and Ag's filled d levels too high, so such a compound's gap is typically 0.6 to 1.1 eV too narrow, and can close."], "caution": "Some of these results are doubtful; see the notes after them.", "structure": {"cell": {"a": 3.872, "b": 13.002, "c": 13.766}, "sites": [["Na", "4c", 0, 0.1218, 0.25], ["Cu", "4c", 0, 0.8431, 0.25], ["Sc", "8f", 0, 0.3671, 0.0686], ["Se", "4a", 0, 0, 0], ["Se", "4c", 0, 0.451, 0.25], ["Se", "8f", 0, 0.2691, 0.6109]], "relaxed_in": "r²SCAN", "starting_structure": "a calculated one from the Alexandria database"}, "values": {"electron_mass_mₑ": 0.9, "electron_masses_by_direction_mₑ": {"along a": 0.37, "along b": 1.7, "along c": 12}, "electron_density_of_states_mass_mₑ": 2.3, "effective_density_of_conduction_states_at_300_K_per_cm3": 8.6e+19, "conduction_bottom_at": "zone-boundary point k = (0, 1, 0)", "distance_to_the_next_conduction_band_eV": 0.0, "hole_mass_mₑ": 0.62, "hole_masses_by_direction_mₑ": {"along a": 0.28, "along c": 1.2, "along b": 2.6}, "hole_density_of_states_mass_mₑ": 0.89, "effective_density_of_valence_states_at_300_K_per_cm3": 2.1e+19, "valence_top_at": "Γ", "distance_to_the_next_valence_band_eV": 0.05}, "ground_state": {"method": "r²SCAN", "program": "dft", "energy_above_hull_meV_per_atom": 23, "magnetic_order": "none"}, "notes_on_the_results": {"notes": ["The gap of these bands, 0.76 eV, is well under HSE06's with spin–orbit coupling, 1.35, so a light band's mass is probably too light."], "on_the_method": {"known_error": "These bands' gap is far from HSE06's, which our tests don't cover, and a light band's mass can then be off by a factor of two or more."}}, "run_times": {"this_property": ["r²SCAN single point with band energies, 6 runs (16 atoms, 80 k-points): from 12 s (bands at 48 k-points) to 53 s (bands at 320 k-points) on 16 vCPUs (Intel Xeon), summing to 3.4 min.", "BoltzTraP2, band interpolation and Boltzmann transport (16 atoms, 6 bands, 520 irreducible k-points): 19 s on 4 vCPUs (AMD EPYC).", "Together these used 56 vCPU-minutes."]}}